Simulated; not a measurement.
{"formula": "K2GeF6", "space_group": "P6_3mc", "property": "band gap under pressure", "method": {"name": "r²SCAN, from cells of slightly less and more volume with the shape and atoms relaxed, at 0 K", "program": "dft", "known_error": "In our tests of r²SCAN on nine mostly stiff crystals without moments, the gap's dE/d ln V was on average 1.0 eV from the measured one and its dE/dP 7 meV per GPa, though a soft crystal's error per GPa can be many times that."}, "notes": ["The remaining notes are on the crystal's structure and ground state.", "The gap of a halide in r²SCAN is typically 25 to 35% too narrow, by our tests."], "structure": {"cell": {"a": 5.696, "c": 9.26}, "sites": [["K", "2a", 0, 0, 0], ["K", "2b", "1/3", "2/3", 0.2237], ["Ge", "2b", "1/3", "2/3", 0.8402], ["F", "6c", 0.1811, 0.8189, 0.7327], ["F", "6c", 0.4817, 0.5183, 0.9546]], "relaxed_in": "r²SCAN", "starting_structure": "a calculated one from the Materials Project"}, "values": {"gap_slope_with_pressure_meV_per_GPa": 88.9, "gap_slope_with_log_volume_eV": -2.54, "least_direct_gap_slope_with_log_volume_eV": -2.54, "hydrostatic_bulk_modulus_GPa": 28.5}, "ground_state": {"method": "r²SCAN", "program": "dft", "energy_above_hull_meV_per_atom": 0, "band_gap_eV": 7.33, "magnetic_order": "none"}, "notes_on_the_results": {"notes": ["With 2% less and more volume (steps of 0.02 in ln V), and the shape and atoms relaxed, the pressure changes by +0.61 and −0.54 GPa, which is a bulk modulus of 28.5 GPa. Each 1% of volume changes a by 0.30% and c by 0.39%.", "The r²SCAN gap changes by +51 meV when squeezed and by −50 meV when stretched, so dE/d ln V is −2.54 eV and dE/dP is 88.9 meV per GPa.", "The gap stays direct, so the least direct gap has nearly the same slope."]}, "run_times": {"this_property": ["r²SCAN relaxation in a fixed cell, 5 runs (18 atoms, 196 k-points): from 9 s (1 step) to 18 s (4 steps) on 16 vCPUs (AMD EPYC), summing to 69 s.", "r²SCAN single point with band energies, 3 runs (18 atoms, 48 k-points, bands at 30 k-points): 18 s each on 4 vCPUs (AMD EPYC), summing to 54 s.", "Together these used 22 vCPU-minutes."]}}